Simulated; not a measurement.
{"formula": "V12WSi3", "space_group": "Pmmm", "property": "relaxed structure and formation energy", "method": {"name": "r²SCAN", "program": "dft", "known_error": "On alloys and other crystals with few anions or none in our tests, it missed measured formation enthalpies by 0.05 eV per atom and volumes by 1.5% on average. Its competing phases and elements may have used any of our builds. Put on one zero, their energies agreed within 0.13 meV per atom in nine of ten, but about one magnetic run in fifty ended in another state."}, "notes": ["A learned potential took the relaxation's first steps, and DFT finished it. No distortion of lower symmetry was looked for, except any that an order of spins or orbitals brings, so the crystal may be unstable against one.", "The values with spin–orbit coupling rest on a further run, with no atom moved. All the others leave it out.", "The hull is built from a list of measured and predicted phases of these elements, in the same method. Most of those were relaxed by a learned potential and then loosely by DFT, which in a few left the potential's cell as it was.", "In our tests the cohesive energies of 22 transition metals missed by 0.4 eV per atom on average, and a compound carries its elements' errors in proportion.", "The states at the Fermi level are averaged over about 0.1 eV.", "A label such as V1 counts that element's sites, in the structure's order.", "The formation energy is relative to bcc V, bcc W and diamond Si.", "Our list of phases has no other structure of this formula, so none was compared."], "values": {"formation_energy_eV_per_atom": -0.377, "energy_above_hull_meV_per_atom": 22, "cohesive_energy_eV_per_atom": 5.25, "band_gap_eV": 0.0, "states_at_fermi_level_per_eV_per_atom": 0.93, "unenhanced_sommerfeld_coefficient_mJ_per_K2_per_mol_of_atoms": 2.2, "density_g_per_cm3": 6.96, "volume_Å3_per_atom": 13.11, "magnetic_order": "none", "formation_energy_with_spin_orbit_eV_per_atom": -0.377, "band_gap_with_spin_orbit_eV": 0.0, "states_at_fermi_level_with_spin_orbit_per_eV_per_atom": 0.94, "dimensions_of_bonding": 3, "is_polar": false, "nearest_neighbours_Å": {"V–V": 2.28, "V–Si": 2.6, "V–W": 2.64}, "neighbours": {"V1 and V3": "10 V (2 at 2.32 to 2.41 and 8 at 2.89 to 2.92 Å), 2 W at 2.64 to 2.65 Å and 2 Si at 2.65 Å", "V2 and V4": "10 V (2 at 2.28 to 2.41 and 8 at 2.84 to 2.91 Å) and 4 Si at 2.63 to 2.64 Å", "V5": "10 V (2 at 2.36 to 2.38 and 8 at 2.84 to 2.92 Å), 3 Si (1 at 2.60 and 2 at 2.63 Å) and 1 W at 2.67 Å", "W": "12 V (4 at 2.64, 4 at 2.65 and 4 at 2.67 Å) [icosahedron]", "Si1 and Si2": "12 V at 2.60 to 2.65 Å [icosahedron]"}, "lowest_mixture_of_other_formulas": [{"formula": "V13Si3", "space_group": "Fm-3", "share_of_atoms": 0.55, "formation_energy_eV_per_atom": -0.395, "structure_is_from": "our own calculations"}, {"formula": "V3Si", "space_group": "Pm-3n", "share_of_atoms": 0.338, "formation_energy_eV_per_atom": -0.509, "structure_is_from": "the Materials Project"}, {"formula": "V4W5", "space_group": "C2/m", "share_of_atoms": 0.113, "formation_energy_eV_per_atom": -0.09, "structure_is_from": "OQMD"}], "energy_above_that_mixture_meV_per_atom": 22}, "structure": {"cell": {"a": 4.693, "b": 4.745, "c": 9.418}, "sites": [["V", "2i", 0.2494, 0, 0], ["V", "2j", 0.2569, 0, 0.5], ["V", "2r", 0, 0.5, 0.1278], ["V", "2r", 0, 0.5, 0.3744], ["V", "4v", 0.5, 0.2512, 0.2546], ["W", "1f", 0.5, 0.5, 0], ["Si", "1h", 0.5, 0.5, 0.5], ["Si", "2q", 0, 0, 0.2523]], "relaxed_in": "r²SCAN", "before_relaxation": {"source": "a guess, made by putting other elements into a structure that a learned potential had relaxed, and scaling its cell", "space_group": "Pmmm", "cell": {"a": 4.736, "b": 4.742, "c": 9.485}, "sites": [["V", "2i", 0.2474, 0, 0], ["V", "2j", 0.2511, 0, 0.5], ["V", "2r", 0, 0.5, 0.1259], ["V", "2r", 0, 0.5, 0.3739], ["V", "4v", 0.5, 0.2504, 0.2538], ["W", "1f", 0.5, 0.5, 0], ["Si", "1h", 0.5, 0.5, 0.5], ["Si", "2q", 0, 0, 0.252]]}}, "notes_on_the_results": {"notes": ["No lower state came from starting with parallel or opposed spins."]}, "run_times": {"relaxation_and_ground_state": ["The learned potential PET-OMat, first guess at the structure, which DFT may not use (16 atoms): 10 s on 4 vCPUs (AMD EPYC).", "r²SCAN single point, 3 runs (16 atoms): from 16 s (168 k-points, light settings) to 32 s (48 k-points, spin-polarised) on 4 vCPUs (Intel Xeon), summing to 75 s.", "r²SCAN single point, 18 runs: from 8 s to 33 s (both of those: 16 atoms, 168 k-points, spin-polarised, light settings) on 16 vCPUs, summing to 4.5 min.", "r²SCAN relaxation (16 atoms, 180 k-points, 7 steps): 17 s on 16 vCPUs (Intel Xeon).", "r²SCAN single point with band energies (16 atoms, 216 k-points, bands at 203 k-points): 11 s on 16 vCPUs (AMD EPYC).", "r²SCAN single point with density of states (16 atoms, 108 k-points, 864-point k-mesh for the density of states): 27 s on 16 vCPUs (Intel Xeon).", "r²SCAN+SOC single point with density of states (16 atoms, 108 k-points, 864-point k-mesh for the density of states): 2.0 min on 16 vCPUs (Intel Xeon).", "Together these used 2.1 vCPU-hours."]}}